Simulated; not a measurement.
{"fragment": "H", "formula": "H", "covered_by": "tmm*, 3 in the cell, or 2.9 a nm²", "abbreviations": {"tmm": "trimethylenemethane, C4H6"}, "face": "Ru(0001)", "about": "Part of a network of reactions for the thermal atomic layer deposition of Ru on itself. The slab was cut from the crystal at rev-vdW-DF2's lattice (a = 2.711, c = 4.276 Å), and is 6.4 Å thick, with its lowest 50% of atoms held. In rev-vdW-DF2's tests of this slab with Cl, CO and an adatom, a finer k-mesh than the energies' moved an energy of adsorption by up to 0.01 eV (0.5%), a wider cell (where the site was the same) by 0.01 eV (0.6%), and more held layers by 0.07 eV (3.3%), where the percentages are of those energies' mean size.", "method": "Plane-wave PAW DFT in our DFT code. rev-vdW-DF2 made the structures and vibrations, from starts that learned potentials proposed, and r²SCAN+rVV10, optB88-vdW and RPBE are single points on those structures. optB88-vdW is close kin to rev-vdW-DF2, so their agreement shows little. RPBE has no dispersion, so it binds large fragments too weakly, to the slab and to each other. A star marks what is adsorbed. Energies are electronic, with no zero-point energy unless they say so. PET-MAD ran with D3 dispersion. The slab is Ru64, with its lowest 32 atoms held, in a cell of 1.02 nm² by 22.5 Å, with a dipole correction. Its k-mesh is 2×2 shifted for structures and 3×3 shifted for energies, which are extrapolated from a Gaussian smearing of 0.2 eV. Each energy had a search for lower electronic states. rev-vdW-DF2's also tested for a magnet, and the other methods have spin only where it found one. In a bond or a structure the slab's atoms are marked (s) and the layer's (l), and z is from the slab's highest atom under the layer alone. Atoms count as bonded within 1.22 times the sum of their covalent radii plus 0.1 Å, and hollows of different stacking aren't told apart. Wavenumbers are with the slab held still, so by the reduced mass the stretch of a bond to one of its atoms is too low, by up to about half where that atom is much the lighter. The layer is held still too, so the stretch of a heavy atom's bond to one of its light atoms can be several times too low. The layer's copies are spectators, and whatever the equation names is added to them. Every structure has that same count, which stay whole on the slab but are arranged anew, and its energy is taken against the layer alone, as its own search arranged it, which needn't be the lowest way. What is added can squeeze the spectators into the rest of a small cell, which can cost more than on a wide face at this coverage. Only a metal atom that is added, bare or in a complex, may bond to spectators, and not if one of its ligands is their like. Any other bond to one counts as another species, and so as another step. Whether such a layer would form, or last at a process's temperature, isn't tested here.", "the_layer_alone_in_rev-vdW-DF2": {"copies_by_their_bonds": {"C to 1 Ru (×3)": 2, "C to 1 Ru (×4)": 1}}, "known_errors": ["Against 9 binding energies of H, O and small molecules on Ru, Rh and Ir, derived from measurements, the mean absolute error was 0.33 eV (29% of the mean size) in rev-vdW-DF2, 0.49 (43%) in r²SCAN+rVV10, 0.33 (29%) in optB88-vdW and 0.29 (25%) in RPBE. In rev-vdW-DF2, all of them were too strong. RPBE's error is mostly that of NH₃ and two alkanes, which it binds too weakly or not at all. In rev-vdW-DF2, 7 differences between them of over 0.2 eV (0.61 on average) were 25% off, and 100% had the right sign. So rev-vdW-DF2 missed our pass mark (0.2 eV and 25%, with differences under 50% off and 85% right in sign). Trends between faces are barely tested. No measured case had a halogen, a precursor or a large ligand, or was on Mo or a compound.", "That check is of clean faces. Among spectators only two values were checked, water's binding among O on Ru and CO's barrier to burning among O on Rh (with 0.44 of a layer, against the measured 0.5), and the mean absolute error was 0.18 eV (20% of the mean size) in rev-vdW-DF2, 0.33 (37%) in r²SCAN+rVV10, 0.18 (21%) in optB88-vdW and 0.27 (30%) in RPBE. These are too few for a pass.", "A lower arrangement may exist. A fragment that is no step's reactant has seldom had such a start.", "Of 161 random states and tops on covered faces, a search twice as long from another seed found one lower by over 0.1 eV for 29 (18%), by 1.12 eV at most, and only a higher one for 25. It found one for 1 of the 2 that had none.", "In 14 random cases with no spin in the narrower cells, VASP's r²SCAN+rVV10 gave the saddles' heights over their two ends within 0.008 eV of this program's on average (1.0% of their mean size), and 0.04 eV at worst."], "search": "The learned potential PET-MAD relaxed 56 starts, and then 32 changes to the lowest. Another learned potential relaxed the lowest again. DFT relaxed 4 of the proposed structures.", "reaction": "0.5 H2(g) → H*", "its_energy_eV": {"covered": {"rev-vdW-DF2": -0.43, "r²SCAN+rVV10": -0.53, "optB88-vdW": -0.35, "RPBE": -0.19, "range": "0.34 eV, 91% of their mean size (0.18 eV without RPBE)", "signs": "agree"}, "clean": {"rev-vdW-DF2": -0.62, "r²SCAN+rVV10": -0.73, "optB88-vdW": -0.56, "RPBE": -0.47}}, "rise_from_the_clean_face_eV": {"rev-vdW-DF2": 0.19, "r²SCAN+rVV10": 0.2, "optB88-vdW": 0.2, "RPBE": 0.28, "range": "0.09 eV, 41% of their mean size (0.01 eV without RPBE)", "signs": "agree"}, "in_rev-vdW-DF2": {"bonded": "H to 3 Ru", "bonded_on_the_clean_face": "H to 3 Ru", "bonds_to_the_slab_Å": {"H1–Ru(s)": [1.87, 1.88, 1.94]}, "bader_charge_e": -0.25, "work_function_eV": {"the_layer_alone": 4.04, "with_it": 4.08}, "wavenumbers_cm-1": "687 810 1153", "to_the_nearest_spectators_Å": ["H1–H(l) 2.56", "H1–H(l) 2.57", "H1–C(l) 2.78"], "structure_Å": "H1 0.00 0.00 1.01; Ru(s) -1.33 -0.75 -0.07; Ru(s) 1.43 -0.72 0.01; Ru(s) 0.01 1.60 -0.08; H(l) -1.76 1.07 2.52; H(l) 1.42 1.59 2.45; C(l) 2.36 -1.15 1.94"}, "run_times": ["a search for a fragment's layers with the learned potential PET-MAD (124 atoms): 1,843 s on 16 vCPUs (AMD EPYC).", "anneals by molecular dynamics, and relaxations with a learned potential, and not DFT (94 atoms): 102 s on one shared H100.", "relaxations with a learned potential, and not DFT, 2 runs (94 to 95 atoms): 1 s each on one shared H100.", "rev-vdW-DF2 relaxation of a slab in our DFT code, 8 runs (94 to 95 atoms): 94 to 399 s each on 16 vCPUs (AMD EPYC, Intel Xeon).", "rev-vdW-DF2 single point on a slab in our DFT code, with a search for lower electronic states, 4 runs (94 to 95 atoms): 39 to 375 s each on 16 vCPUs (AMD EPYC, Intel Xeon).", "a search for a fragment's poses with the learned potential PET-MAD (65 atoms): 41 s on 16 vCPUs (AMD EPYC).", "a search for a fragment's poses among spectators with the learned potential PET-MAD (95 atoms): 259 s on 16 vCPUs (AMD EPYC).", "r²SCAN+rVV10 single point on a slab in our DFT code, with a search for lower electronic states, 2 runs (94 to 95 atoms): 282 to 462 s each on 16 vCPUs (AMD EPYC, Intel Xeon).", "optB88-vdW single point on a slab in our DFT code, with a search for lower electronic states, 2 runs (94 to 95 atoms): 66 to 107 s each on 16 vCPUs (Intel Xeon).", "RPBE single point on a slab in our DFT code, with a search for lower electronic states, 2 runs (94 to 95 atoms): 44 to 52 s each on 16 vCPUs (AMD EPYC, Intel Xeon).", "rev-vdW-DF2 force constants of an adsorbate by finite differences in our DFT code (95 atoms): 85 s on 16 vCPUs (AMD EPYC)."]}